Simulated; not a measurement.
{"formula": "ScMg2Hf", "space_group": "P4mm", "property": "Bader charges", "method": {"name": "r²SCAN, with Bader's analysis of the density", "program": "our DFT code", "known_error": "In our tests on over 100 crystals, our DFT code's and VASP's mean charges of an element differed by 0.01 e in the median, and by about 0.3 e at most, in perchlorates, where our DFT code's match a calculation with all the electrons."}, "notes": ["Sites are numbered by element in the order of the structure's list, and are given only where an element's atoms differ by 0.05 e or more.", "A Bader charge is not an oxidation state: in a salt it's usually smaller, and in an alloy it also counts how the atoms share the space.", "Our own script averages the atoms' charges, and gives any maximum of the density on a bond between two like atoms of a non-metal or metalloid to those atoms.", "Electrons between the atoms, as in an electride, count as an atom's unless the density has a maximum there.", "The values leave out spin–orbit coupling."], "structure": {"cell": {"a": 3.212, "c": 8.804}, "sites": [["Sc", "1a", 0, 0, 0], ["Mg", "1a", 0, 0, 0.4919], ["Mg", "1b", 0.5, 0.5, 0.7348], ["Hf", "1b", 0.5, 0.5, 0.2384]], "relaxed_in": "r²SCAN", "starting_structure": "a calculated one from the Alexandria database"}, "values": {"mean_charges_e": {"Sc": 1.09, "Mg": 0.25, "Hf": -1.59}, "charges_of_unlike_sites_e": {"Mg1": 0.88, "Mg2": -0.38}, "mean_basin_volumes_Å3": {"Sc": 15.1, "Mg": 19.2, "Hf": 37.3}}, "ground_state": {"method": "r²SCAN", "program": "our DFT code", "energy_above_hull_meV_per_atom": 0, "magnetic_order": "none"}, "run_times": {"this_property": ["Our DFT code, r²SCAN single point with Bader charges (4 atoms, 2,250 k-points): 30 s on 4 vCPUs (AMD EPYC)."]}}